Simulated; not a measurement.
{"material": "amorphous Si₅₈C₁₉H₁₆O₇ at 2.457 g/cm³", "nominal_atomic_percent": {"C": 19.0, "H": 16.0, "O": 7.0, "Si": 58.0}, "how_its_cells_were_made": "Learned potentials (NEPs) cooled 6 melts of about 114 atoms (starting temperature 3000 to 3300 K) at 6.7 to 7.3 K/ps, at the stated density. Of several coolings of each, the amorphous one of lowest energy was annealed by the learned potential PET-MAD. The amorphous ones were 4 from the NEP fitted to PBEsol. VASP, in r²SCAN+rVV10 without spin, then relaxed each glass's atoms at 0 K. Springs hindered gas molecules from forming while it was hot, and O from bonding to C or H. The density is an input. So fast a quench leaves far more dangling bonds than a real film has, and the composition may really crystallise or unmix.", "cell": "Number 4 of 4. One cell's values scatter about the glass's.", "atoms_in_the_cell": {"C": 22, "H": 18, "O": 8, "Si": 66}, "structure": {"method": "A learned potential's quench, last relaxed in r²SCAN+rVV10 by our DFT code.", "cubic_cell_side_angstrom": 11.523, "positions_angstrom": {"C": [[1.94, 3.62, 10.02], [9.04, 9.2, 8.25], [7.41, 4.18, 9.89], [4.6, 5.29, 10.08], [7.52, 7.17, 10.46], [9.25, 4.35, 7.4], [1.74, 6.69, 10.48], [4.45, 8.23, 10.72], [0.16, 2.24, 7.56], [3.35, 3.73, 7.38], [2.55, 7.85, 1.69], [0.9, 8.56, 8.1], [5.55, 6.48, 1.27], [0.93, 5.36, 7.72], [11.22, 10.74, 6.44], [10.5, 5.17, 10.16], [5.73, 3.55, 0.94], [8.45, 5.13, 1.1], [10.96, 7.08, 1.24], [5.94, 4.56, 7.33], [2.96, 4.86, 1.08], [3.63, 7.0, 7.99]], "H": [[11.04, 2.36, 10.07], [1.85, 4.18, 3.49], [7.31, 7.52, 3.0], [3.6, 5.93, 3.31], [3.47, 1.43, 9.03], [5.14, 6.98, 3.65], [9.06, 2.65, 11.39], [0.17, 0.22, 0.22], [6.19, 9.92, 6.2], [9.17, 11.36, 0.6], [11.18, 3.39, 5.03], [9.18, 3.69, 4.69], [5.5, 2.34, 8.7], [6.73, 4.91, 3.17], [10.98, 9.74, 0.31], [7.4, 2.88, 3.61], [5.68, 0.52, 9.8], [10.46, 4.9, 2.8]], "O": [[10.46, 0.06, 9.04], [3.51, 9.71, 8.52], [7.59, 6.55, 7.86], [10.22, 6.9, 7.8], [1.47, 11.34, 8.72], [6.08, 8.65, 8.43], [1.94, 9.5, 10.66], [10.69, 7.92, 10.19]], "Si": [[8.86, 4.82, 5.6], [6.62, 5.01, 1.68], [6.8, 0.93, 10.69], [8.68, 8.88, 4.76], [6.37, 9.18, 4.93], [6.35, 1.8, 1.24], [10.12, 8.77, 1.03], [8.34, 2.55, 9.85], [6.09, 2.81, 4.7], [4.79, 0.32, 2.08], [10.62, 8.27, 8.59], [4.39, 5.29, 8.19], [3.46, 0.81, 3.95], [6.51, 4.95, 5.58], [0.26, 7.37, 4.68], [5.55, 3.78, 10.58], [1.52, 11.23, 3.19], [0.58, 2.4, 5.67], [8.2, 1.92, 2.61], [1.79, 6.88, 8.57], [9.54, 6.76, 4.49], [1.44, 4.76, 2.17], [3.96, 3.38, 1.56], [3.14, 1.28, 0.72], [7.54, 4.9, 8.14], [9.69, 6.07, 2.23], [2.73, 8.17, 11.3], [0.14, 0.36, 7.94], [1.64, 3.64, 8.19], [2.61, 3.79, 5.61], [3.79, 0.01, 6.1], [0.91, 0.94, 1.3], [0.05, 3.12, 1.35], [8.96, 10.88, 9.06], [5.48, 6.99, 5.07], [0.95, 7.05, 2.37], [11.38, 0.21, 4.82], [5.06, 2.89, 7.38], [1.5, 5.8, 5.89], [4.5, 8.45, 8.94], [1.96, 9.83, 9.05], [9.72, 2.56, 7.79], [6.02, 1.03, 6.16], [6.43, 8.02, 1.89], [8.2, 0.7, 7.19], [3.95, 3.04, 3.87], [5.23, 9.73, 2.88], [10.63, 5.38, 8.23], [7.56, 7.94, 8.72], [7.92, 8.51, 0.22], [2.96, 9.37, 5.38], [2.79, 5.14, 10.77], [3.4, 2.31, 10.23], [5.5, 6.8, 10.94], [8.17, 10.74, 11.2], [9.73, 9.95, 3.03], [3.76, 6.34, 1.89], [8.51, 5.48, 10.76], [9.3, 3.46, 1.34], [2.92, 9.25, 2.97], [3.43, 7.23, 6.15], [11.42, 6.63, 10.94], [0.13, 3.58, 10.64], [9.37, 10.16, 6.57], [0.81, 9.19, 6.29], [9.07, 0.33, 4.03]]}}, "density": {"method": "It's an input.", "g_per_cm3": 2.46}, "pressure": {"method": "The static pressure at that density, in r²SCAN+rVV10 by our DFT code.", "known_error": "It was within 1.5 GPa of VASP's in 19 films. It depends on the quench, and isn't a prediction of a deposited film's stress.", "gpa": -0.8}, "thermal_conductivity": {"method": "Calculated by the harmonic theory of Allen and Feldman, in r²SCAN+rVV10 without spin, by our plane-wave PAW DFT code. That relaxed the cell's atoms again at its volume, to 0.003 eV/Å, and found its force constants by perturbation theory, at 500 eV and the k-point (¼, ¼, ¼). They were interpolated to 4×4×4 wavevectors. The long-ranged forces of the Born charges are left out in this cell, where the filled and empty levels at that k-point, which may be a defect's, lie within 0.5 eV, and the levels there are smeared by 0.05 eV. A mode's diffusivity sums its couplings to the others by the heat flux, and we gave that sum's delta function a Gaussian's standard deviation of 1.4 meV, which is four spacings of the lower half of the modes. The modes have Bose–Einstein statistics, and the structure is frozen at every temperature. Anharmonicity, the long free paths of sound waves, any electrons' heat and a film's interfaces are left out.", "known_error": "It failed its check, and can read far too low. For 17 films of silicon nitride, silicon and carbon at room temperature, it gave a median 0.7 of the measured value, and 0.4 to 1.0 for eight in ten. It told them apart no better than one constant does. Hydrogenated silicon came out at a third of the measured value, and a bulk diamond-like carbon at under a tenth. Three carbon films read 0.8 to 1.5 at room temperature, and 0.4 to 0.9 at 100 K.", "cautions": ["Some of these results are doubtful; see the notes after them."], "at_300_k_w_per_m_k": 0.75, "along_x_y_and_z_at_300_k_w_per_m_k": [0.943, 0.671, 0.638], "by_temperature_w_per_m_k": {"100 K": 0.373, "150 K": 0.531, "200 K": 0.635, "250 K": 0.703, "300 K": 0.75, "400 K": 0.807, "500 K": 0.838, "600 K": 0.856}, "notes_on_the_results": {"cautions": ["In this cell, halving or doubling the Gaussian changes the value at 100 K by 16%."]}}, "notes_on_the_results": {"remarks": ["2 of the 6 melts ended with crystallites or stacked layers, and are left out."]}, "run_times": ["r²SCAN+rVV10 relaxation, perturbation theory and Allen–Feldman sums in our DFT code (114 atoms): 657 s on 16 vCPUs (AMD EPYC)."]}